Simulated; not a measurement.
{"formula": "Ru", "space_group": "P6_3/mmc", "property": "sound speeds, the Debye temperature, and rough estimates of the thermal conductivity", "method": {"name": "Christoffel's equation for sound, starting from the crystal as relaxed in vdW-DF2", "program": "VASP 6.6.1", "run_in": "vdW-DF2", "by_quantity": ["Debye temperature, longitudinal speed of sound, transverse speed of sound: vdW-DF2, from the elastic constants"], "in_general": "The elastic constants, from strained cells in the ground state's own method, give the speeds and the Debye temperature. Cahill's model gives the conductivity of a glass, and Slack's formula a rough one for the crystal, with no scattering calculated and the anharmonicity guessed from Poisson's ratio. In our test on 51 measured crystals, with r²SCAN's elastic constants, Slack's was typically off by a factor of 2.6, either way. The ground state's own program gives the stresses. Our own scripts fit the elastic constants to them, and apply the published formulas."}, "values": {"longitudinal_sound_speed_of_a_polycrystal_in_km/s": 6.34, "shear_sound_speed_of_a_polycrystal_in_km/s": 3.69, "Debye_mean_of_the_sound_speeds_in_km/s": 4.1, "highest_sound_speed_in_any_direction_in_km/s": 6.7, "lowest_sound_speed_in_any_direction_in_km/s": 3.59, "acoustic_impedance_of_a_polycrystal_in_MRayl": 71.6, "Debye_temperature_from_the_elastic_constants_in_K": 496, "least_lattice_thermal_conductivity_at_300_K_by_Cahill's_model_in_W/(m_K)": 1.07, "lattice_thermal_conductivity_at_300_K_by_Slack's_formula_in_W/(m_K)": null}, "structure": {"cell": {"a": 2.793, "c": 4.4}, "sites": [["Ru", "2c", "1/3", "2/3", 0.25]], "relaxed_in": "vdW-DF2", "starting_structure": "a measured one from the Crystallography Open Database"}, "notes_on_the_results": {"notes": ["Sound, from the elastic constants by VASP's vdW-DF2: in a polycrystal 6.34 km/s lengthwise and 3.69 in shear, from a bulk modulus of 248 GPa, a shear modulus of 154 GPa and a density of 11.29 g/cm³. Its acoustic impedance is 71.6 MRayl.", "The three waves' speeds in km/s are 6.30, 3.68 and 3.59 along a; 6.70, 3.59 and 3.59 along c. Over all directions they range from 3.59 to 6.70.", "Debye temperature: 496 K, from a mean speed of 4.10 km/s, which is over the single crystal's directions and weights the slowest waves most.", "Cahill's model gives 1.07 W/(m K) at 300 K for the conductivity that its lattice would have as a glass, which is roughly the least that it could have.", "In vdW-DF2 it is a metal, whose electrons carry and scatter heat, so Slack's estimate is left out."]}, "run_times": {"this_calculation": ["The learned potential PET-OMat, finite-difference Hessian to precondition DFT's relaxation, 4 runs (2 atoms): 1 to 9 s each on 4 vCPUs (AMD EPYC), summing to 20 s.", "VASP, vdW-DF2 relaxation in a fixed cell for the elastic constants, 4 runs (2 atoms, 15,979 k-points): from 66 s (1 step) to 15 min (3 steps) on 16 vCPUs, summing to 31 min.", "Together these used 8.2 vCPU-hours."]}}